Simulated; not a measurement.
{"formula": "Hf2Pt9Cu", "space_group": "P4/mmm", "property": "relaxed structure and formation energy", "method": {"name": "r²SCAN", "program": "our DFT code", "known_error": "On alloys and other crystals with few anions or none in our tests, it missed measured formation enthalpies by 0.05 eV per atom and volumes by 1.5% on average. Its competing phases and elements may have used any of our builds. Put on one zero, their energies agreed within 0.13 meV per atom in nine of ten, but about one magnetic run in fifty ended in another state."}, "notes": ["A learned potential took the relaxation's first steps, and DFT finished it. No distortion of lower symmetry was looked for, except any that an order of spins or orbitals brings, so the crystal may be unstable against one.", "The values with spin–orbit coupling rest on a further run, with no atom moved. All the others leave it out. In our tests on six compounds, our DFT code and VASP differed by 0.01 eV per atom on average in the coupling's effect on the formation energy.", "The hull is built from a list of measured and predicted phases of these elements, in the same method. Most of those were relaxed by a learned potential and then loosely by DFT, which in a few left the potential's cell as it was.", "In our tests the cohesive energies of 22 transition metals missed by 0.4 eV per atom on average, and a compound carries its elements' errors in proportion.", "The states at the Fermi level are averaged over about 0.1 eV.", "A label such as Pt1 counts that element's sites, in the structure's order.", "The formation energy is relative to hcp Hf, fcc Pt and fcc Cu.", "Our list of phases has no other structure of this formula, so none was compared."], "structure": {"cell": {"a": 3.973, "c": 11.812}, "sites": [["Hf", "2g", 0, 0, 0.3249], ["Pt", "1c", 0.5, 0.5, 0], ["Pt", "2e", 0, 0.5, 0.5], ["Pt", "2h", 0.5, 0.5, 0.331], ["Pt", "4i", 0, 0.5, 0.1612], ["Cu", "1a", 0, 0, 0]], "relaxed_in": "r²SCAN", "before_relaxation": {"source": "a calculated one from the Alexandria database", "space_group": "P4/mmm", "cell": {"a": 4.002, "c": 11.931}, "sites": [["Hf", "2g", 0, 0, 0.3255], ["Pt", "1c", 0.5, 0.5, 0], ["Pt", "2e", 0, 0.5, 0.5], ["Pt", "2h", 0.5, 0.5, 0.3315], ["Pt", "4i", 0, 0.5, 0.1622], ["Cu", "1a", 0, 0, 0]]}}, "values": {"formation_energy_eV_per_atom": -0.816, "energy_above_hull_meV_per_atom": 3, "cohesive_energy_eV_per_atom": 6.46, "band_gap_eV": 0.0, "states_at_fermi_level_per_eV_per_atom": 0.73, "unenhanced_sommerfeld_coefficient_mJ_per_K2_per_mol_of_atoms": 1.73, "density_g_per_cm3": 19.38, "volume_Å3_per_atom": 15.54, "magnetic_order": "none", "formation_energy_with_spin_orbit_eV_per_atom": -0.791, "band_gap_with_spin_orbit_eV": 0.0, "states_at_fermi_level_with_spin_orbit_per_eV_per_atom": 0.67, "dimensions_of_bonding": 3, "is_polar": false, "nearest_neighbours_Å": {"Pt–Cu": 2.75, "Pt–Pt": 2.75, "Hf–Pt": 2.77}, "neighbours": {"Hf": "12 Pt (4 at 2.77, 4 at 2.81 and 4 at 2.87 Å) [cuboctahedron]", "Pt1": "8 Pt at 2.75 Å and 4 Cu at 2.81 Å [cuboctahedron]", "Pt2": "8 Pt (4 at 2.81 and 4 at 2.82 Å) and 4 Hf at 2.87 Å [cuboctahedron]", "Pt3": "4 Hf at 2.81 Å and 8 Pt at 2.82 Å [cuboctahedron]", "Pt4": "8 Pt (2 at 2.75, 4 at 2.81 and 2 at 2.82 Å), 2 Cu at 2.75 Å and 2 Hf at 2.77 Å [cuboctahedron]", "Cu": "12 Pt (8 at 2.75 and 4 at 2.81 Å) [cuboctahedron]"}, "shortest_distances_of_other_pairs_Å": {"Hf–Cu": 3.84, "Hf–Hf": 3.97, "Cu–Cu": 3.97}, "lowest_mixture_of_other_formulas": [{"formula": "Hf3Pt12Cu", "space_group": "P4/mmm", "share_of_atoms": 0.667, "formation_energy_eV_per_atom": -0.902, "structure_is_from": "Alexandria"}, {"formula": "HfPt6Cu", "space_group": "P4/mmm", "share_of_atoms": 0.333, "formation_energy_eV_per_atom": -0.653, "structure_is_from": "Alexandria"}], "energy_above_that_mixture_meV_per_atom": 3}, "notes_on_the_results": {"notes": ["The relaxed crystal is itself among the listed phases, one from Alexandria.", "No lower state came from starting with parallel or opposed spins."]}, "run_times": {"relaxation_and_ground_state": ["The learned potential PET-MAD, first guess at the structure, which DFT may not use (12 atoms): 15 s on 4 vCPUs (AMD EPYC).", "Our DFT code, r²SCAN single point, 9 runs (12 atoms): from 10 s (196 k-points, light settings) to 37 s (243 k-points, spin-polarised, light settings) on 4 vCPUs (Intel Xeon), summing to 3.4 min.", "Our DFT code, r²SCAN single point, 3 runs (24 atoms, spin-polarised, light settings): from 15 s (100 k-points) to 25 s (128 k-points) on 16 vCPUs (AMD EPYC), summing to 56 s.", "Our DFT code, r²SCAN relaxation (12 atoms, 196 k-points, 5 steps): 11 s on 16 vCPUs (AMD EPYC).", "Our DFT code, r²SCAN single point with band energies (12 atoms, 256 k-points, bands at 126 k-points): 10 s on 16 vCPUs (AMD EPYC).", "Our DFT code, r²SCAN single point with density of states (12 atoms, 150 k-points, 1,200-point k-mesh for the density of states): 12 s on 16 vCPUs (AMD EPYC).", "Our DFT code, r²SCAN+SOC single point with density of states (12 atoms, 150 k-points, 1,200-point k-mesh for the density of states): 45 s on 16 vCPUs (Intel Xeon).", "Together these used 50 vCPU-minutes."]}}